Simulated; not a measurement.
{"formula": "Bi2Ge3O9", "space_group": "P6_3/m", "property": "the elastic constants, and the bulk, shear and Young's moduli", "method": {"name": "small strains, starting from the crystal as relaxed in r²SCAN+rVV10", "program": "our DFT code", "run_in": "r²SCAN+rVV10", "as_run": ["Our DFT code strained the relaxed crystal, in r²SCAN+rVV10."], "in_general": "The cell is strained slightly along each independent direction, its atoms are relaxed, and the elastic constants are read from the stresses, in the ground state's own method and magnetic order. The moduli are Hill's means for a dense polycrystal at 0 K. They say how a perfect crystal gives at first, and nothing of when it yields or breaks. Our DFT code, VASP or ABINIT gives the forces and stresses, and our own scripts fit the constants to them. Outside our DFT code they also relax the atoms, and they correct VASP's stress for its cutoff."}, "notes": ["Our DFT code strained the relaxed crystal, in r²SCAN+rVV10."], "structure": {"cell": {"a": 6.953, "c": 9.804}, "sites": [["Bi", "4f", "1/3", "2/3", 0.0319], ["Ge", "6h", 0.2936, 0.0769, 0.25], ["O", "6h", 0.0682, 0.799, 0.25], ["O", "12i", 0.0786, 0.6498, 0.6014]], "relaxed_in": "r²SCAN+rVV10", "starting_structure": "a measured one from the Crystallography Open Database"}, "values": {"bulk_modulus_in_GPa": 58, "shear_modulus_in_GPa": 37, "Young's_modulus_in_GPa": 91}, "notes_on_the_results": {"notes": ["Elastic constants in GPa (atoms relaxed under strains of about 1%, x along a and y in the plane of a and b): C₁₁ = 121, C₁₂ = 22.9, C₁₃ = 38.2, C₃₃ = 88.2, C₄₄ = 31.2.", "A polycrystal, by Hill's mean: bulk modulus 58.5 GPa, shear modulus 36.5 GPa, Young's modulus 90.7 GPa, Poisson's ratio 0.24."]}, "run_times": {"this_calculation": ["Our DFT code, r²SCAN+rVV10 relaxation in a fixed cell for the elastic constants, 5 runs (28 atoms, 75 k-points): from 13 s to 37 s (both of those: 6 steps) on 16 vCPUs, summing to 2.1 min."]}}